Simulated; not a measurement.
{"property": "binding energies and charge levels of a defect pair", "host": "zinc-blende GaAs", "formula": "GaAs", "space_group": "F-43m", "defect": "an interstitial H next to an interstitial H", "symbol": "H_i–H_i", "method": "The defects' values and the gaps are calculated by DFT, and not measured. The main ones are the hybrid HSE06's, with r²SCAN's beside them where those were obtained. The program is the DFT code, a plane-wave PAW code, at 420 eV, with one mean-value k-point in each supercell. In every functional the cell is held at r²SCAN's lattice, and the host's sites and the distances between them are r²SCAN's. At each charge r²SCAN relaxed many starts in the small cell (sites, bonds made or broken, spins and random moves), and the best of those in the main cell. HSE06 then relaxed the best few at the charges that might be stable, with further starts where a carrier might settle on one atom. In the main cell the lowest states' energies add r²SCAN's change from that k-point to a 2×2×2 mesh. Charged cells have Kumagai and Oba's correction (Phys. Rev. B 89, 195205), by our own code, with the static permittivity. Band edges are the perfect crystal's in the same functional, a hybrid's from a coarse mesh plus r²SCAN's change to a fine one, and they aren't shifted to the measured gap. As a check of the size, r²SCAN's lowest structures were relaxed again in the large cell. There is no spin–orbit coupling, dispersion term or vibrational energy. Each run's spin is collinear and fixed. Open shells with no net spin were tried only on dangling bonds in a covalent crystal, or where some moments had turned over by themselves. Holes on separate anions were mostly tried only with parallel spins, so their net spin is undecided.", "known_error": "Against 60 measured levels of pairs, most of them in Si and none a deep one in an oxide, this method's HSE06 missed by 0.09 eV on average and by at most 0.42, so close levels or spins may be in the wrong order, and 14 of the 60 came out metastable or at or beyond a band's edge. Against 18 measured binding energies HSE06 missed by 0.21 eV on average and by at most 0.74, nearly always binding too strongly. Other functionals' values weren't checked against measurements. Levels in wide-gap oxides and nitrides are probably less sure, since they move with the share of exact exchange. The large cell moved about 95% of r²SCAN's levels and bindings by 0.09 eV or less, though it tends to move a layered host's further. Searching 61 defects again, with three times the random moves, found a lower state in HSE06 for 5 of them, by 0.2 to 0.5 eV, and at 7 of 183 stable charges.", "definitions": "The two parts are nearest neighbours of their kinds of site, and an interstitial lies beside its partner or on an atom beside it. A binding energy is the separate parts' energy less the pair's, so it's positive where they attract. At a fixed charge the parts share it in the cheapest way that their counted states allow, which may leave a hole (h⁺) or an electron (e⁻) to the crystal. At a given Fermi level each has its own stable charge, and electrons come and go at that level. A neutral defect is the lowest of its neutral state and its charged ones with their carriers given to the crystal, at the band's edge or self-trapped. Each charge has the lowest sites, shape and spin that were found for it, so a level may join states on unlike sites. Levels are thermodynamic. Stable charges, structures and unlabelled values are HSE06's. A level at or just beyond an edge is of a localised state, and may lie inside the real gap, above all where HSE06's is too narrow. Another functional's values are for the same charges, from its own valence band, and may lie outside its own gap. They're left out where no such state was obtained in it, or its lowest isn't counted. A state isn't counted if a carrier has over 30% of its weight spread on the far half of the atoms, so shallow, hydrogen-like levels are missing, and such a donor or acceptor shows as charged across the gap. Nor is one in which the host breaks down at an extreme charge, by joining its anions with more holes than the parts bring or by further atoms leaving their sites, though most that have a milder charge's shape do count, as do most pairs with v_O at +2. Such states weren't searched in full. A state's energy is its cell's less the perfect cell's, with its electrons exchanged at the valence band's top and no reservoir for its atoms. Its nearest atoms are in Å from its middle. An atom's moment is the spin in its share of the cell, which can be a neighbour's dangling bond's. A small v is a vacancy.", "notes_with_values_in_HSE06_unless_they_name_another_method": [], "band_gap_eV": {"HSE06": 1.35, "r2SCAN": 0.96}, "binding_energies": {"at_fixed_charge": [{"reaction": "H_i(-1) + H_i(+1) → H_i–H_i(0)", "binding_eV": {"HSE06": 2.25, "r2SCAN": 2.17, "r2SCAN_in_the_large_cell": 2.17}}], "by_fermi_level_in_HSE06": [{"fermi_level": "the valence band's top", "reaction": "H_i(+1) + H_i(+1) + 2 e⁻ → H_i–H_i(0)", "binding_eV": {"HSE06": 0.43}}, {"fermi_level": "mid-gap", "reaction": "H_i(+1) + H_i(+1) + 2 e⁻ → H_i–H_i(0)", "binding_eV": {"HSE06": 1.78}}, {"fermi_level": "the conduction band's bottom", "reaction": "H_i(-1) + H_i(-1) → H_i–H_i(0) + 2 e⁻", "binding_eV": {"HSE06": 1.37}}], "between_neutral_defects_in_HSE06": {"binding_eV": {"HSE06": 3.13}, "with_their_carriers_in_the_crystal": ["H_i(+1)"]}}, "stable_charges_in_HSE06": [0], "charge_transition_levels": [], "parts_alone": {"H_i": {"stable_charges_in_HSE06": [1, -1], "charge_transition_levels": [{"transition": "(+1/-1)", "above_valence_band_eV": {"HSE06": 0.91, "r2SCAN": 0.7, "r2SCAN_in_the_large_cell": 0.7}, "below_conduction_band_in_HSE06_eV": 0.44}], "levels_of_metastable_charges_between": [{"transition": "(0/-1)", "above_valence_band_eV": {"HSE06": 0.43, "r2SCAN": 0.3, "r2SCAN_in_the_large_cell": 0.31}, "below_conduction_band_in_HSE06_eV": 0.92}]}}, "states": [{"method": "HSE06, with r²SCAN's change to the finer mesh in its energy", "charge": 2, "stable_for_fermi_levels_eV": null, "net_spin_μB": 0, "structure": "One H lies between the sites, with 1 As at 1.54 Å. One H lies between the sites, with 1 As at 1.53 Å. Those two atoms are 3.13 Å apart. Of the host's other atoms, these have drawn apart: As–Ga from 2.45 to 3.38 Å and Ga–As from 2.45 to 3.39 Å.", "energy_eV": {"HSE06": -30.042}, "of_which_Kumagai_Oba_correction_eV": 0.368}, {"method": "HSE06, with r²SCAN's change to the finer mesh in its energy", "charge": 0, "stable_for_fermi_levels_eV": [0.0, 1.35], "net_spin_μB": 0, "structure": "One H lies between the sites, with 1 H at 0.75 Å, 2 Ga at 2.28 to 2.34 Å and 1 As at 2.48 Å. One H lies between the sites, with 1 H at 0.75 Å, 3 Ga at 2.31 to 2.67 Å and 1 As at 2.47 Å. Those two atoms are 0.75 Å apart.", "energy_eV": {"HSE06": -30.76}, "of_which_Kumagai_Oba_correction_eV": 0, "nearest_atoms": ["H 0.04 0.37 0.04", "H -0.04 -0.37 -0.04", "Ga 1.46 1.44 1.46", "Ga 1.46 -1.43 -1.44", "Ga -1.44 -1.43 1.46", "Ga -1.44 1.43 -1.44", "As 0.01 -2.84 0.01", "As 0.01 2.85 0.01", "As 0.01 0.00 -2.84", "As -2.84 0.00 0.01", "As 0.01 0.00 2.86", "As 2.87 0.00 0.01"], "next_state_found": {"method": "HSE06, with r²SCAN's change to the finer mesh in its energy", "higher_by_eV": {"HSE06": 0.24}, "net_spin_μB": 0, "structure": "One H lies between the sites, with 1 H at 0.75 Å, 3 As at 2.21 to 2.55 Å and 2 Ga at 2.60 to 2.61 Å. One H lies between the sites, with 1 H at 0.75 Å, 3 As at 2.24 to 2.53 Å and 2 Ga at 2.60 Å. Those two atoms are 0.75 Å apart."}}], "search": {"charges_tried": [-2, -1, 0, 1, 2, 3, 4], "r2SCAN_relaxations_in_the_small_cell": 375, "r2SCAN_relaxations_in_the_main_cell": 33, "HSE06_relaxations": 8}, "host_crystal": {"lattice": "relaxed in r²SCAN", "primitive_cell_Å": ["2.8335 -2.8335 0.0000", "-2.8335 0.0000 -2.8333", "2.8335 2.8335 0.0000"], "atoms_Å": ["Ga 0.0000 0.0000 0.0000", "As 1.4167 -1.4167 -1.4167"], "static_permittivity_in_r2SCAN_xx_yy_zz": [13.6, 13.6, 13.6], "supercells": {"small": {"atoms": 64, "nearest_image_Å": 11.3}, "main": {"atoms": 216, "nearest_image_Å": 17.0, "matrix": [[3, 6, 3], [3, 0, 3], [3, 0, -3]], "k_point": [0.23, -0.23, -0.25]}, "large": {"atoms": 440, "nearest_image_Å": 23.7}}}, "run_times": ["search of many r²SCAN relaxations, four at a time, in the small cell, 9 runs (65 to 66 atoms): 971 to 3,051 s each on 16 vCPUs (AMD EPYC).", "r²SCAN relaxation, in the main cell: 72 s on 32 vCPUs (AMD EPYC).", "r²SCAN relaxation, in the main cell, 33 runs: 7 to 23 s each on one H100.", "HSE06 band edges, in the primitive cell (2 atoms): 15 s on 32 vCPUs (AMD EPYC).", "r²SCAN band edges, in the primitive cell, 2 runs (2 atoms): 6 to 25 s each on 32 vCPUs (AMD EPYC).", "HSE06 relaxation, in the main cell, 9 runs: 16 to 21 s each on one H100.", "r²SCAN single point, in the main cell on 2×2×2 k-points: 273 s on 32 vCPUs (AMD EPYC).", "r²SCAN single point, in the main cell on 2×2×2 k-points, 18 runs: 10 to 20 s each on one H100.", "r²SCAN single point, in the main cell, 6 runs: 5 s each on one H100.", "r²SCAN relaxation, in the large cell, 3 runs: 14 to 20 s each on one H100."]}